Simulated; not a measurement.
{"material": "amorphous SiO₂/largely crystalline HfO₂ with an oxide layer of 75% Tl and 25% Al", "family": "dipole layers between amorphous silica and largely crystalline hafnia", "design": {"dopant": "Al", "codopant": "Tl", "share": 75}, "added_cations_1e14_per_cm2": {"Al": 1.81, "Tl": 5.44}, "method": "Learned potentials made this structure. NEP89 quenched the two films, and PET-MAD relaxed them, and then, with every mass set to 25 u, melted the middle of the stack at 5000 K, held it at 3200 K for 4.5 ps, cooled it to 1400 K in 9 ps and then to 100 K, and relaxed it. r²SCAN at 500 eV (PAW, Γ point, dipole correction) then relaxed it for up to 12 steps, towards 0.12 eV/Å. Atoms tagged 0 stayed where the potentials put them, and those tagged 2 moved as one body. The undoped stacks' and crystalline oxides' values were calculated beforehand in the DFT code, with the same PAW files. A threshold shift is the vacuum step of a blank, which is the same stack with a layer of HfO₂, less this stack's.", "check_against_measurements": "This method missed its check: for six elements, differences between mean shifts were 0.32 V off, where 0.25 was allowed and predicting no change gives 0.44. That supports a large change's direction, and not its size. The other quantities are unchecked. Measured with Al alone, in other stacks: +40 mV for each 10¹⁴/cm² (Suarez-Segovia et al., IEEE Electron Device Letters), and +0.12 V for 0.56 nm of its oxide (Zheng et al., IEEE Transactions on Electron Devices, 2022). No measured shift was compared for Tl.", "limits": "There is no silicon channel, gate metal or fixed charge, and the layer was put at the interface by hand. The potentials have no explicit long-range electrostatics. PET-MAD's energies favour large dipoles more than r²SCAN's do, so it probably exaggerates differences between layers. The slab's free faces can set its gap. The melt's height is fixed by an assumed volume for each oxide, which the added thickness mostly repeats.", "note": "This is one small glass. Its step scatters from glass to glass by 0.6 to 1.2 V, depending on the layer, so only the mean of many is a prediction. A state's shares are as the DFT code divides it among the atoms, and another division would give other shares.", "zero_of_the_shifts": "The blank only adds HfO₂ to HfO₂, which should shift nothing, yet its vacuum step lies 0.26 ± 0.05 V from that of the stack with no layer, for an unknown cause. So the zero of these shifts is unsure by about that much, and those from the blank were mostly more negative than the measured ones.", "threshold_shift_of_all_cells_V": {"mean": -1.077, "standard_error": 0.091, "cells": 123, "mean_from_the_stack_with_no_layer": -0.815}, "r2SCAN": {"vacuum_step_hafnia_less_silica_eV": -2.759, "slab_gap_eV": 2.8, "highest_filled_state_shares": {"O": 0.82, "Si": 0.04, "Hf": 0.0, "Al": 0.0, "Tl": 0.14}, "lowest_empty_state_shares": {"O": 0.4, "Si": 0.0, "Hf": 0.6, "Al": 0.0, "Tl": 0.0}, "threshold_shift_V": 1.733, "largest_force_left_eV_per_angstrom": 0.082, "dopants": {"Al": {"effective_coordination_number": 4.0, "oxygen_bond_angstrom": 1.813, "share_of_its_oxygens_on_Si": 0.0, "share_of_its_oxygens_on_Hf": 1.0}, "Tl": {"effective_coordination_number": 2.53, "oxygen_bond_angstrom": 2.508, "share_of_its_oxygens_on_Si": 0.56, "share_of_its_oxygens_on_Hf": 0.56}}, "Si_O_Si_bridges": 45, "oxygens_on_one_Si": 6, "O_O_bonds": 0}, "structure_from_the_learned_potentials": {"cell_angstrom": [10.5, 10.5, 29.0], "elements": "O Si O Si O O O O O O Si O Si O O O O Si O Si O O O Si O O Si O O O O Si Si Si O O Si O Si O O O O O O O Si Si Si O Si O Si Si O Si O O O O Si O Si Si O O O O O O Si O O Hf O O O O O O O Hf O O Hf O O Hf Hf Hf Hf O O O O O Hf O O O O O Hf O Hf Hf Hf O Hf O Hf Hf O O O Hf O Hf Hf O O O O Hf O O O O O O Hf O O Hf O O Hf O O Hf Hf O O O O O O Al Al O Tl Tl O Tl Tl Tl O Tl", "tags": "10001100010110110101101110011001111100011100111000100111100001000000010011211212221112221112221121211221212112211211211221221222211222112112221111111111111111", "positions_angstrom": [[1.302, 3.104, 10.266], [8.499, 0.38, 6.445], [6.005, 5.307, 8.038], [9.253, 5.872, 6.98], [7.558, 1.72, 11.989], [7.011, 3.591, 9.884], [2.183, 1.842, 8.226], [8.112, 10.235, 7.889], [0.698, 2.908, 6.306], [6.386, 8.878, 9.237], [9.8, 2.844, 7.153], [9.783, 5.466, 10.471], [0.978, 1.856, 9.296], [5.594, 0.103, 7.419], [3.042, 3.788, 12.148], [9.778, 0.401, 12.394], [1.512, 9.627, 7.895], [6.853, 8.43, 10.704], [10.091, 1.973, 8.489], [9.334, 6.911, 9.867], [4.527, 4.326, 9.979], [7.318, 10.379, 5.433], [6.37, 0.929, 9.74], [4.436, 4.431, 11.619], [7.676, 9.593, 11.47], [7.854, 5.862, 6.148], [1.434, 7.113, 6.131], [1.415, 9.377, 12.06], [2.612, 8.385, 9.888], [1.994, 0.681, 5.866], [9.397, 4.352, 7.519], [1.446, 8.033, 11.039], [0.767, 0.331, 11.788], [1.573, 3.167, 11.857], [0.378, 4.036, 12.503], [5.476, 8.143, 11.538], [5.011, 2.874, 6.23], [5.503, 6.865, 5.93], [4.252, 7.87, 5.938], [7.881, 7.195, 10.563], [1.803, 6.727, 11.822], [0.84, 0.532, 10.19], [9.069, 6.907, 8.244], [4.816, 9.271, 5.222], [10.481, 7.998, 10.261], [4.647, 5.847, 12.386], [7.163, 3.192, 11.451], [2.5, 8.381, 8.286], [2.096, 2.129, 6.622], [8.59, 2.023, 6.423], [4.923, 7.382, 12.878], [5.71, 4.23, 5.649], [5.738, 3.947, 8.914], [9.632, 5.035, 12.039], [9.586, 6.236, 13.084], [8.164, 0.283, 12.42], [8.249, 4.16, 12.151], [1.685, 7.072, 7.751], [0.053, 6.23, 6.012], [9.991, 10.393, 6.139], [1.025, 9.971, 6.365], [5.67, 3.461, 12.118], [6.66, 10.376, 8.601], [6.28, 5.552, 6.437], [3.852, 8.416, 7.405], [5.303, 1.534, 5.348], [3.381, 3.003, 6.196], [5.571, 2.79, 7.775], [1.128, 8.597, 5.536], [1.538, 1.628, 12.437], [5.718, 0.02, 5.796], [2.946, 6.941, 5.445], [1.262, 5.259, 20.156], [4.721, 9.594, 18.274], [6.458, 9.2, 21.958], [6.218, 5.528, 17.823], [3.183, 8.51, 18.986], [6.455, 3.954, 21.959], [1.368, 10.378, 19.942], [8.208, 3.628, 23.77], [8.207, 8.879, 23.771], [4.705, 5.068, 22.253], [6.134, 8.347, 19.027], [4.814, 8.906, 16.401], [8.029, 9.248, 18.244], [9.956, 9.202, 21.954], [1.214, 1.185, 23.718], [8.206, 10.316, 22.245], [1.383, 3.98, 18.3], [2.85, 1.396, 19.669], [9.969, 0.976, 19.634], [9.959, 1.227, 21.764], [4.708, 1.185, 23.717], [2.954, 3.955, 21.96], [6.195, 7.518, 13.933], [10.019, 9.998, 18.193], [4.708, 10.315, 22.246], [4.273, 3.145, 16.478], [1.204, 3.625, 23.778], [2.841, 5.486, 17.97], [8.477, 7.439, 18.925], [6.457, 6.478, 21.768], [2.956, 7.731, 23.349], [8.16, 5.249, 20.172], [2.956, 2.478, 23.345], [4.642, 4.281, 18.064], [9.957, 2.481, 23.346], [7.739, 10.43, 13.934], [3.297, 9.487, 15.163], [1.202, 8.878, 23.772], [1.206, 5.066, 22.252], [9.918, 6.205, 19.577], [5.847, 3.053, 19.049], [2.959, 1.232, 21.757], [8.194, 10.376, 20.15], [2.775, 6.651, 19.607], [4.702, 3.626, 23.773], [6.6, 6.435, 19.521], [6.47, 9.229, 14.922], [9.96, 3.95, 21.959], [8.199, 1.188, 23.715], [10.142, 4.949, 18.062], [1.213, 6.438, 23.721], [1.205, 10.318, 22.244], [0.861, 7.589, 19.112], [2.961, 6.481, 21.765], [2.955, 9.206, 21.963], [9.956, 6.477, 21.768], [8.208, 6.437, 23.723], [0.904, 2.371, 19.485], [6.674, 1.444, 19.64], [6.455, 1.228, 21.759], [4.708, 8.875, 23.771], [6.457, 7.729, 23.35], [1.882, 9.154, 16.646], [8.507, 2.184, 19.09], [9.957, 7.734, 23.347], [4.66, 5.686, 19.993], [4.696, 0.334, 20.075], [6.454, 2.48, 23.343], [8.208, 5.067, 22.25], [4.707, 6.435, 23.727], [7.798, 8.863, 16.362], [3.209, 3.255, 19.172], [5.007, 10.466, 14.448], [6.516, 0.24, 18.037], [2.62, 0.86, 15.113], [1.302, 9.136, 18.341], [2.995, 1.929, 16.433], [3.695, 8.113, 13.663], [0.087, 0.806, 15.445], [4.392, 0.494, 10.854], [3.388, 0.759, 17.818], [5.931, 2.281, 14.608], [8.143, 3.663, 17.177], [8.255, 6.149, 14.981], [1.495, 2.788, 16.761], [1.433, 6.327, 14.058]]}, "structure_after_r2SCAN": {"cell_angstrom": [10.5, 10.5, 29.0], "elements": "O Si O Si O O O O O O Si O Si O O O O Si O Si O O O Si O O Si O O O O Si Si Si O O Si O Si O O O O O O O Si Si Si O Si O Si Si O Si O O O O Si O Si Si O O O O O O Si O O Hf O O O O O O O Hf O O Hf O O Hf Hf Hf Hf O O O O O Hf O O O O O Hf O Hf Hf Hf O Hf O Hf Hf O O O Hf O Hf Hf O O O O Hf O O O O O O Hf O O Hf O O Hf O O Hf Hf O O O O O O Al Al O Tl Tl O Tl Tl Tl O Tl", "tags": "10001100010110110101101110011001111100011100111000100111100001000000010011211212221112221112221121211221212112211211211221221222211222112112221111111111111111", "positions_angstrom": [[1.312, 3.051, 10.284], [8.499, 0.38, 6.445], [6.005, 5.307, 8.038], [9.253, 5.872, 6.98], [7.663, 1.611, 11.958], [7.026, 3.558, 9.859], [2.183, 1.842, 8.226], [8.112, 10.235, 7.889], [0.698, 2.908, 6.306], [6.406, 8.861, 9.206], [9.8, 2.844, 7.153], [9.815, 5.415, 10.464], [0.979, 1.826, 9.289], [5.594, 0.103, 7.419], [3.076, 3.683, 12.167], [9.831, 0.238, 12.358], [1.512, 9.627, 7.895], [6.868, 8.352, 10.649], [10.091, 1.973, 8.489], [9.369, 6.863, 9.858], [4.532, 4.263, 9.99], [7.318, 10.379, 5.433], [6.353, 0.911, 9.756], [4.486, 4.275, 11.626], [7.638, 9.511, 11.467], [7.854, 5.862, 6.148], [1.434, 7.113, 6.131], [1.488, 9.308, 12.04], [2.638, 8.344, 9.884], [1.994, 0.681, 5.866], [9.397, 4.352, 7.519], [1.491, 7.966, 11.034], [0.82, 0.246, 11.764], [1.597, 3.086, 11.866], [0.404, 3.965, 12.506], [5.487, 7.985, 11.438], [5.011, 2.874, 6.23], [5.503, 6.865, 5.93], [4.252, 7.87, 5.938], [7.916, 7.137, 10.548], [1.837, 6.658, 11.822], [0.865, 0.491, 10.174], [9.069, 6.907, 8.244], [4.816, 9.271, 5.222], [10.516, 7.94, 10.273], [4.796, 5.661, 12.403], [7.194, 3.059, 11.396], [2.5, 8.381, 8.286], [2.096, 2.129, 6.622], [8.59, 2.023, 6.423], [5.078, 7.212, 12.803], [5.71, 4.23, 5.649], [5.738, 3.947, 8.914], [9.65, 4.945, 12.015], [9.551, 6.09, 13.121], [8.225, 0.157, 12.4], [8.265, 4.056, 12.108], [1.685, 7.072, 7.751], [0.053, 6.23, 6.012], [9.991, 10.393, 6.139], [1.025, 9.971, 6.365], [5.696, 3.252, 12.078], [6.66, 10.376, 8.601], [6.28, 5.552, 6.437], [3.852, 8.416, 7.405], [5.303, 1.534, 5.348], [3.381, 3.003, 6.196], [5.571, 2.79, 7.775], [1.128, 8.597, 5.536], [1.552, 1.549, 12.452], [5.718, 0.02, 5.796], [2.946, 6.941, 5.445], [1.723, 4.568, 20.12], [5.188, 8.884, 18.225], [6.93, 8.508, 21.907], [6.703, 4.822, 17.789], [3.681, 7.813, 19.0], [6.927, 3.261, 21.908], [1.831, 9.682, 19.904], [8.68, 2.935, 23.719], [8.679, 8.186, 23.72], [5.177, 4.375, 22.202], [6.622, 7.655, 18.96], [5.23, 8.183, 16.38], [8.489, 8.553, 18.153], [10.428, 8.509, 21.904], [1.686, 0.493, 23.667], [8.678, 9.624, 22.194], [1.85, 3.306, 18.277], [3.327, 0.703, 19.597], [10.413, 0.303, 19.581], [10.431, 0.534, 21.713], [5.18, 0.493, 23.666], [3.426, 3.262, 21.909], [6.407, 7.384, 13.773], [10.46, 9.301, 18.178], [5.18, 9.623, 22.195], [4.659, 2.528, 16.452], [1.676, 2.933, 23.727], [3.308, 4.811, 17.946], [8.947, 6.728, 18.804], [6.929, 5.785, 21.717], [3.428, 7.039, 23.298], [8.634, 4.572, 20.132], [3.428, 1.786, 23.294], [5.101, 3.608, 18.046], [10.429, 1.788, 23.295], [7.837, 10.284, 13.929], [3.618, 8.995, 15.302], [1.674, 8.186, 23.721], [1.678, 4.374, 22.201], [10.378, 5.528, 19.528], [6.277, 2.339, 19.015], [3.431, 0.539, 21.707], [8.653, 9.679, 20.1], [3.243, 5.966, 19.576], [5.174, 2.933, 23.722], [7.079, 5.75, 19.465], [6.804, 8.913, 14.988], [10.432, 3.258, 21.908], [8.671, 0.496, 23.664], [10.611, 4.272, 18.03], [1.685, 5.746, 23.671], [1.677, 9.625, 22.194], [1.335, 6.919, 19.154], [3.433, 5.789, 21.714], [3.427, 8.513, 21.912], [10.428, 5.785, 21.717], [8.68, 5.745, 23.672], [1.377, 1.662, 19.429], [7.137, 0.745, 19.571], [6.927, 0.536, 21.708], [5.18, 8.183, 23.72], [6.929, 7.037, 23.299], [2.284, 8.508, 16.73], [8.963, 1.491, 19.002], [10.429, 7.041, 23.296], [5.14, 4.982, 19.955], [5.157, -0.358, 20.022], [6.926, 1.788, 23.292], [8.68, 4.375, 22.199], [5.179, 5.742, 23.676], [8.222, 8.299, 16.25], [3.667, 2.569, 19.153], [5.311, 10.231, 15.002], [6.97, -0.453, 17.977], [2.791, 0.278, 15.057], [1.716, 8.474, 18.391], [3.407, 1.292, 16.348], [3.873, 7.891, 13.643], [0.388, 0.359, 15.386], [4.375, 0.42, 10.827], [3.832, 0.086, 17.725], [6.317, 2.013, 14.61], [8.68, 3.058, 17.049], [7.887, 5.457, 14.646], [1.918, 2.153, 16.73], [1.409, 6.209, 14.039]]}, "run_times": ["melt and quench of 2 cells with the learned potential PET-MAD, 64 runs (158 atoms): 2,006 to 5,754 s each on 4 vCPUs (AMD EPYC, Intel Xeon).", "r²SCAN relaxation, 123 runs (158 atoms): 98 to 1,261 s each on 16 vCPUs (AMD EPYC, Intel Xeon).", "HSE06 single point, 4 runs (158 atoms): 378 to 661 s each on 16 vCPUs (AMD EPYC, Intel Xeon)."]}